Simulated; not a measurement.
{"formula": "KCu2H3Se2O10", "space_group": "C2/m", "property": "lattice thermal conductivity", "of": {"temperature_K": 300}, "method": {"name": "harmonic phonons by finite displacements in r²SCAN", "program": "Our DFT code for the forces and phonopy 4.13 for the interpolation, with our own scripts for the force constants and sums", "known_error": "In our tests of r²SCAN, 11 of 136 crystals with a measured structure had an imaginary mode, and in 7 crystals whose lowest mode was at 20i to 73i cm⁻¹, VASP's lay within 9 cm⁻¹ of it."}, "notes": ["The remaining notes are on the crystal's structure and ground state.", "r²SCAN can choose the wrong magnetic order, or give one to a crystal that really has none."], "caution": "The crystal's structure or ground state is in some doubt; see the notes after the results.", "values": {"conductivity_W_per_m_K": null}, "structure": {"cell": {"a": 9.129, "b": 6.422, "c": 7.897, "beta": 117.76}, "sites": [["K", "2a", 0, 0, 0], ["Cu", "4f", 0.25, 0.25, 0.5], ["H", "2c", 0, 0, 0.5], ["H", "4i", 0.197, 0, 0.7066], ["Se", "4i", 0.4229, 0, 0.2119], ["O", "4i", 0.1508, 0, 0.5673], ["O", "4i", 0.3024, 0, 0.9829], ["O", "4i", 0.3134, 0, 0.329], ["O", "8j", 0.0412, 0.2876, 0.2709]], "relaxed_in": "r²SCAN", "starting_structure": "a calculated one from the Materials Cloud three-dimensional crystals database, as copied in the data set Massive Atomic Diversity"}, "ground_state": {"method": "r²SCAN", "program": "our DFT code", "energy_above_hull_meV_per_atom": 0, "magnetic_order": "ferromagnetic", "kind_of_order_is_decided_in_this_method": false}, "notes_on_the_results": {"notes": ["No conductivity was calculated, since the Boltzmann equation needs every phonon to be real.", "There are imaginary modes at 6 of the 6 wavevectors that were calculated. The lowest calculated mode is 814i cm⁻¹ at Γ. It has 87% of its kinetic energy on H, and moves the atoms mostly along a. H moves furthest. So the crystal would distort at 0 K, unless zero-point motion prevents it. Heat can make such a structure stable, which harmonic phonons can't show.", "The remaining notes are on the crystal's structure and ground state.", "The magnetic order is undecided, since the lowest states are too close to rank with confidence.", "Without a U, the gap in r²SCAN of a compound with moments on an open d shell can be several times too narrow."]}, "run_times": {"this_property": ["Our DFT code, r²SCAN single point, 152 runs (spin-polarised): from 14 s (18 atoms, 128 k-points) to 73 s (36 atoms, 64 k-points) on 16 vCPUs, summing to 94 min.", "Our DFT code, PBEsol+U single point, 4 runs (18 atoms, spin-polarised): from 8 s (36 k-points, light settings) to 14 s (48 k-points) on 4 vCPUs (AMD EPYC), summing to 44 s.", "Our DFT code, PBEsol+U single point (18 atoms, 192 k-points, spin-polarised): 16 s on 16 vCPUs (AMD EPYC).", "Our DFT code, PBEsol+U search for the lowest filling of the orbitals, 2 runs (18 atoms, spin-polarised, light settings): 7 s (16 k-points) and 26 s (15 k-points) on 4 vCPUs (AMD EPYC).", "Our DFT code, PBEsol+U relaxation (18 atoms, 48 k-points, spin-polarised, 7 steps): 12 s on 16 vCPUs (AMD EPYC).", "Our DFT code, PBEsol+U single point with band energies, 3 runs (18 atoms, 192 k-points, spin-polarised): from 10 s (bands at 34 k-points) to 24 s (bands at 110 k-points) on 16 vCPUs (AMD EPYC), summing to 51 s.", "Our DFT code, PBEsol+U DFPT permittivity and Born charges with their ground state (18 atoms, 75 k-points, further k-points of its own for the field's response, spin-polarised): 26 s on 16 vCPUs (AMD EPYC).", "phonopy, phonon spectrum and thermal properties from given force constants (18 atoms): 9 s on 4 vCPUs (AMD EPYC).", "phonopy, phonon density of states from given force constants (18 atoms): 5 s on 4 vCPUs (AMD EPYC).", "Together these used 26 vCPU-hours."]}}